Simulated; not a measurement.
{"formula": "Mg30FeVO32", "space_group": "P4/mmm", "property": "refractive index and optical absorption", "method": {"name": "r²SCAN+U by independent particles, moved to HSE06's gap, without excitons, local fields, phonons or spin–orbit coupling", "program": "dft", "known_error": "We have no test on magnets, and in our tests on 54 other crystals with direct gaps over 1.2 eV, it missed the refractive index measured below the gap by 3% on average."}, "notes": ["In a magnet one shift for all transitions is crude, and those within an ion's own shell, which colour many such crystals, are missing.", "The onsets share the error of HSE06's gap. In our tests on 44 magnetic insulators of 3d metals, HSE06 missed the measured gap, mostly an edge of absorption, by 0.7 eV on average, and was usually too wide.", "The remaining notes are on the crystal's structure and ground state.", "In our tests on oxides, the gap in r²SCAN with a U missed measured ones by 0.5 eV on average, and was about as often too wide as too narrow.", "r²SCAN+U can choose the wrong magnetic order, or give one to a crystal that really has none."], "caution": "The crystal's structure or ground state is in some doubt; see the notes after the results.", "structure": {"cell": {"a": 8.437, "c": 8.413}, "sites": [["Mg", "1a", 0, 0, 0], ["Mg", "1c", 0.5, 0.5, 0], ["Mg", "2e", 0, 0.5, 0.5], ["Mg", "2f", 0, 0.5, 0], ["Mg", "4j", 0.25, 0.25, 0], ["Mg", "4k", 0.2493, 0.2493, 0.5], ["Mg", "8s", 0.2513, 0, 0.2501], ["Mg", "8t", 0.2497, 0.5, 0.2498], ["Fe", "1b", 0, 0, 0.5], ["V", "1d", 0.5, 0.5, 0.5], ["O", "2g", 0, 0, 0.2497], ["O", "2h", 0.5, 0.5, 0.2452], ["O", "4i", 0, 0.5, 0.2485], ["O", "4l", 0.2494, 0, 0], ["O", "4m", 0.2562, 0, 0.5], ["O", "4n", 0.2496, 0.5, 0], ["O", "4o", 0.2462, 0.5, 0.5], ["O", "8r", 0.2498, 0.2498, 0.2502]], "relaxed_in": "r²SCAN+U (U = 2.5 eV on Fe and 1 eV on V)", "starting_structure": "a calculated one from the Materials Project"}, "values": {"refractive_index_at_long_wavelengths": 1.72, "electronic_permittivity": 2.96, "refractive_index_at_589_nm": 1.74, "birefringence_at_long_wavelengths": 0.0, "birefringence_at_589_nm": 0.001, "abbe_number": 60, "onset_of_direct_absorption_at_1_per_μm_eV": 6.23, "onset_above_band_gap_eV": 3.05, "onset_of_direct_absorption_at_10_per_μm_eV": 6.7, "direct_absorption_at_589_nm_per_μm": 0, "efficiency_of_an_ideal_solar_cell_0.5_μm_thick_by_direct_absorption_percent": 0.0}, "ground_state": {"method": "r²SCAN+U", "program": "dft", "energy_above_hull_meV_per_atom": 15, "magnetic_order": "ferromagnetic", "kind_of_order_is_decided_in_this_method": false}, "notes_on_the_results": {"notes": ["Every transition is moved up by 0.70 eV, which makes the least direct gap 3.19 eV, as in HSE06. That is also its band gap, to within 0.02 eV. The calculated cell is nearly 32 copies of a smaller one, whose bands it folds together, so the least direct gap here may be an indirect gap of that smaller cell.", "The transition across r²SCAN+U's least direct gap, at Γ in this cell's folded zone, is forbidden or nearly so: its Kane energy 2|p|²/m is under 0.01 eV. No transition at that point up to 3.0 eV higher has a mean Kane energy of 1 eV.", "Direct absorption that is under 1 per μm, but can still matter in a thick piece, begins at the least direct gap of 3.19 eV.", "The polarisations' onsets lie close together: their spread, from where one reaches 1 per μm to where all do, is 0.01 eV.", "Sunlight (AM1.5G) offers 1.1 mA/cm² above the band gap of 3.18 eV, of which a film 500 nm thick on a mirror, with no reflection at its front, absorbs 0.0. With only the radiative loss of a perfect absorber with that gap, a film's efficiency would be 0.0%.", "The remaining notes are on the crystal's structure and ground state.", "The lowest calculated mixture of competing phases rests on the fitted energy of Fe, with which that metal's compounds are usually off by 0.1 eV for each of its atoms, and seldom by over 0.3. Alloys and other metal-rich compounds of Fe are left out in r²SCAN+U, and one of them might lower the mixture.", "The magnetic order is undecided, since the lowest states are too close to rank with confidence."]}, "run_times": {"this_property": ["HSE06 single point with band energies (64 atoms, 8 k-points, bands at 3 k-points, spin-polarised): 89 s on 32 vCPUs (Intel Xeon).", "r²SCAN+U single point with independent-particle optics (64 atoms, 150 k-points, 423 bands, k·p interpolation between the k-points, spin-polarised): 3.3 min on 16 vCPUs (AMD EPYC).", "r²SCAN+U single point with independent-particle optics (64 atoms, 150 k-points, 1 k-point for the optics, 92 empty bands, spin-polarised): 2.4 min on 16 vCPUs (AMD EPYC).", "Together these used 2.3 vCPU-hours."]}}